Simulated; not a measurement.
{"fragment": "CH3C(CH2)C(CH3)CH3", "formula": "C6H11", "face": "Ru(10-15)", "about": "Part of a network of reactions for the thermal atomic layer deposition of Ru on itself. The slab was cut from the crystal at rev-vdW-DF2's lattice (a = 2.711, c = 4.276 Å), and is 7.2 Å thick, with its lowest 50% of atoms held. It has narrow (0001) terraces, between steps of both close-packed sorts. In rev-vdW-DF2's tests of this slab with Cl, CO and an adatom, a finer k-mesh than the energies' moved an energy of adsorption by up to 0.01 eV (0.6%), a wider cell (where the site was the same) by 0.01 eV (0.6%), and more held layers by 0.13 eV (7.0%), where the percentages are of those energies' mean size.", "method": "Plane-wave PAW DFT. rev-vdW-DF2 made the structures and vibrations, from starts that learned potentials proposed, and r²SCAN+rVV10, optB88-vdW and RPBE are single points on those structures. optB88-vdW is close kin to rev-vdW-DF2, so their agreement shows little, and RPBE has no dispersion, so it binds large fragments too weakly. A star marks what is adsorbed. Each fragment is alone in its cell on a clean face, where a film that grows is crowded and rough. Energies are electronic, with no zero-point energy unless they say so. The slab is Ru80, with its lowest 40 atoms held, in a cell of 1.35 nm² by 25 Å, with a dipole correction. Its k-mesh is 2×2 shifted for structures and 3×3 for energies, which are extrapolated from a Gaussian smearing of 0.2 eV. Each energy had a search for lower electronic states. rev-vdW-DF2's also tested for a magnet, and the other methods have spin only where it found one. Free molecules and solids were relaxed in rev-vdW-DF2 too, in cells and meshes of their own, and each method has one cutoff for them and the slab. Atoms count as bonded within 1.22 times the sum of their covalent radii plus 0.1 Å, and hollows of different stacking aren't told apart. Wavenumbers are with the slab held still, so by the reduced mass the stretch of a bond to one of its atoms is too low, by up to about half where that atom is much the lighter.", "search": "The learned potential PET-MAD relaxed 112 starts, which were made by docking it at random sites. It then tried 96 changes to the lowest. Another learned potential relaxed 144 more starts. DFT relaxed 5 of the proposed structures.", "known_errors": ["Against 9 binding energies of H, O and small molecules on Ru, Rh and Ir, derived from measurements, the mean absolute error was 0.33 eV (29% of the mean size) in rev-vdW-DF2, 0.49 (43%) in r²SCAN+rVV10, 0.33 (29%) in optB88-vdW and 0.29 (25%) in RPBE. In rev-vdW-DF2, all of them were too strong. RPBE's error is mostly that of NH₃ and two alkanes, which it binds too weakly or not at all. In rev-vdW-DF2, 7 differences between them of over 0.2 eV (0.61 on average) were 25% off, and 100% had the right sign. So rev-vdW-DF2 missed our pass mark (0.2 eV and 25%, with differences under 50% off and 85% right in sign). Trends between faces are barely tested. No measured case had a halogen, a precursor or a large ligand, or was on Mo or a compound.", "A random 75 early fragments were searched again, about three times as hard and from another seed. In rev-vdW-DF2 that found a state over 0.1 eV lower (3% of a mean formation energy) in 6 of them, by at most 0.8 eV. The larger ones among them had had about 50 to 65 starts on PET-MAD, where later ones have 112."], "formation_energy_eV": {"reaction": "6 CH4(g) → CH3C(CH2)C(CH3)CH3* + 6.5 H2(g)", "rev-vdW-DF2": 2.6, "r²SCAN+rVV10": 2.81, "optB88-vdW": 2.65, "RPBE": 4.91, "range": "2.31 eV, 71% of their mean size (0.21 eV without RPBE)", "signs": "agree"}, "in_rev-vdW-DF2": {"bonded": "C to 2 Ru; C to 1 Ru (×3); H to 1 Ru", "bonds_to_the_slab_Å": {"C1–Ru(s)": [2.27, 2.37], "C4–Ru(s)": [2.13], "C9–Ru(s)": [2.4], "C14–Ru(s)": [2.45], "H17–Ru(s)": [1.89]}, "own_bonds_Å": {"C1–C4": 1.46, "C4–C5": 1.51, "C4–C9": 1.46, "C9–C10": 1.52, "C9–C14": 1.5, "C14–H17": 1.18}, "bader_charge_e": -0.3, "bader_charges_e": {"C1": -0.24, "C4": -0.09, "C5": 0.03, "C9": -0.12, "C10": 0.02, "C14": -0.06}, "work_function_eV": {"clean": 4.87, "with_it": 4.18}, "d_band_centre_of_the_bonded_atoms_when_clean_eV": -1.32, "largest_move_of_a_slab_atom_Å": 0.06, "wavenumbers_cm-1": "64 75 81 173 188 216 225 233 263 326 335 386 401 434 458 551 670 683 848 900 916 969 978 984 1002 1043 1123 1151 1256 1266 1344 1352 1357 1379 1392 1415 1428 1436 1440 1566 2067 2820 2887 2903 2930 2975 2975 3000 3007 3059 3065", "poses_and_their_eV_above_it_on_the_structures_mesh": [["C to 2 Ru; C to 1 Ru (×3); H to 1 Ru", 0.0], ["C to 1 Ru (×3)", 0.02], ["C to 2 Ru (×2); C to 1 Ru (×2); H to 1 Ru", 0.05], ["C to 1 Ru (×3)", 0.05], ["C to 1 Ru (×4); H to 1 Ru", 0.12]], "structure_Å": "C1 0.00 0.00 1.75; H2 -1.05 -0.21 1.96; H3 0.68 -0.82 2.09; C4 0.53 1.33 2.01; C5 1.95 1.46 2.52; H6 2.48 2.33 2.11; H7 2.54 0.57 2.25; H8 1.95 1.55 3.63; C9 -0.37 2.47 1.92; C10 -1.86 2.28 2.17; H11 -2.42 3.18 1.85; H12 -2.29 1.43 1.63; H13 -2.03 2.14 3.25; C14 0.12 3.83 2.35; H15 -0.47 4.18 3.22; H16 1.19 3.89 2.58; H17 -0.11 4.75 1.65; Ru(s) 0.52 -1.38 -0.11; Ru(s) 0.21 1.30 -0.09; Ru(s) -0.07 4.01 -0.09"}, "run_times": ["a search for a fragment's poses with the learned potential PET-MAD (97 atoms): 775 s on 16 vCPUs (AMD EPYC).", "relaxations with a learned potential, and not DFT (97 atoms): 31 s on one shared H100.", "rev-vdW-DF2 relaxation of a slab, 6 runs (80 to 97 atoms): 45 to 819 s each on 16 vCPUs (AMD EPYC, Intel Xeon).", "rev-vdW-DF2 single point on a slab, with a search for lower electronic states, 4 runs (80 to 97 atoms): 31 to 525 s each on 16 vCPUs (AMD EPYC).", "r²SCAN+rVV10 single point on a slab, with a search for lower electronic states, 2 runs (80 to 97 atoms): 170 to 238 s each on 16 vCPUs (AMD EPYC).", "optB88-vdW single point on a slab, with a search for lower electronic states, 2 runs (80 to 97 atoms): 45 to 69 s each on 16 vCPUs (AMD EPYC).", "RPBE single point on a slab, with a search for lower electronic states, 2 runs (80 to 97 atoms): 39 to 277 s each on 16 vCPUs (AMD EPYC, Intel Xeon).", "rev-vdW-DF2 force constants of an adsorbate by finite differences in the DFT code, 3 runs (97 atoms): 715 to 2,574 s each on 16 vCPUs (AMD EPYC, Intel Xeon)."]}